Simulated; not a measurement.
{"formula": "PbVO2(SeO3)F", "space_group": "Pbca", "property": "the gap and the moments in a hybrid functional", "method": {"name": "a hybrid functional, starting from the crystal as relaxed in r²SCAN", "program": "dft", "settings": {"hybrid": "PBE0"}, "run_in": "PBE0", "as_run": ["The DFT code calculated the crystal as relaxed in r²SCAN, with no atom moved, in PBE0, which has 25% exact exchange at every range, with the rest of exchange and correlation from PBE."], "in_general": "Bands and any moments are made self-consistent in the hybrid from the ground state's magnetic order, with atoms held and without spin–orbit coupling. The less a crystal screens, the more exact exchange it needs. In our tests against 125 nonmagnetic solids' measured gaps, HSE06 was mostly nearer where PBE0 gave under 5 eV, which averaged 0.5 too wide. PBE0 was nearer above. Beyond 6.5 eV both fell short. The DFT code gives the levels and the moments, and our own scripts find the band edges among them.", "caveats": ["Spin–orbit coupling, which is left out, may narrow this gap. In our tests on 186 insulators with lead, pooled over methods from PBE and r²SCAN to hybrids and G₀W₀, it took 0.3 eV off the gap in the median, and up to 1.4."]}, "notes": ["The DFT code calculated the crystal as relaxed in r²SCAN, with no atom moved, in PBE0, which has 25% exact exchange at every range, with the rest of exchange and correlation from PBE."], "structure": {"cell": {"a": 8.159, "b": 12.974, "c": 9.848}, "sites": [["Pb", "8c", 0.1463, 0.1744, 0.2387], ["V", "8c", 0.0821, 0.5969, 0.9492], ["Se", "8c", 0.1733, 0.5884, 0.5517], ["O", "8c", 0.0463, 0.016, 0.3732], ["O", "8c", 0.1323, 0.6074, 0.3873], ["O", "8c", 0.139, 0.1515, 0.5669], ["O", "8c", 0.1766, 0.6676, 0.8386], ["O", "8c", 0.2313, 0.0409, 0.055], ["F", "8c", 0.0974, 0.7011, 0.0999]], "relaxed_in": "r²SCAN", "starting_structure": "a measured one from the Crystallography Open Database"}, "values": {"band_gap_by_PBE0_in_eV": 4.8}, "notes_on_the_results": {"notes": ["Band gap (PBE0): 4.80 eV, direct, at Γ. The conduction bands are as low at a point near k = (0, 0, 0.31), to within 0.01 eV. Spin–orbit coupling, which is left out, may narrow this gap. In our tests on 186 insulators with lead, pooled over methods from PBE and r²SCAN to hybrids and G₀W₀, it took 0.3 eV off the gap in the median, and up to 1.4. r²SCAN's own gap is 3.01 eV, and direct. Here k is in the reciprocal axes of the conventional cell."]}, "run_times": {"this_calculation": ["PBE0 single point with band energies (72 atoms, 4 k-points, bands at 7 k-points): 2.7 min on 32 vCPUs (Intel Xeon)."]}}